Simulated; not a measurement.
{"material": "amorphous SiO₂/largely crystalline HfO₂ with an oxide layer of 50% Nb and 50% Sc", "family": "dipole layers between amorphous silica and largely crystalline hafnia", "design": {"dopant": "Sc", "codopant": "Nb", "share": 50}, "added_cations_1e14_per_cm2": {"Nb": 3.63, "Sc": 3.63}, "method": "Learned potentials made this structure. NEP89 quenched the two films, and PET-MAD relaxed them, and then, with every mass set to 25 u, melted the middle of the stack at 5000 K, held it at 3200 K for 4.5 ps, cooled it to 1400 K in 9 ps and then to 100 K, and relaxed it. r²SCAN at 500 eV (PAW, Γ point, dipole correction) then relaxed it for up to 12 steps, towards 0.12 eV/Å. Atoms tagged 0 stayed where the potentials put them, and those tagged 2 moved as one body. The undoped stacks' and crystalline oxides' values were calculated beforehand in the DFT code, with the same PAW files. A threshold shift is the vacuum step of a blank, which is the same stack with a layer of HfO₂, less this stack's.", "check_against_measurements": "This method missed its check: for six elements, differences between mean shifts were 0.32 V off, where 0.25 was allowed and predicting no change gives 0.44. That supports a large change's direction, and not its size. The other quantities are unchecked. No measured shift was compared for Nb. Measured with Sc alone, in other stacks: −0.05 V for a whole film of its oxide, with fixed charge taken out (Adachi et al., ECS Transactions 11(4), 157, 2007).", "limits": "There is no silicon channel, gate metal or fixed charge, and the layer was put at the interface by hand. The potentials have no explicit long-range electrostatics. PET-MAD's energies favour large dipoles more than r²SCAN's do, so it probably exaggerates differences between layers. The slab's free faces can set its gap. The melt's height is fixed by an assumed volume for each oxide, which the added thickness mostly repeats.", "note": "This is one small glass. Its step scatters from glass to glass by 0.6 to 1.2 V, depending on the layer, so only the mean of many is a prediction. A state's shares are as the DFT code divides it among the atoms, and another division would give other shares.", "zero_of_the_shifts": "The blank only adds HfO₂ to HfO₂, which should shift nothing, yet its vacuum step lies 0.26 ± 0.05 V from that of the stack with no layer, for an unknown cause. So the zero of these shifts is unsure by about that much, and those from the blank were mostly more negative than the measured ones. This layer's mean shift is negative from the blank and positive from the stack with no layer, so the calculation doesn't show which way it moves a threshold.", "threshold_shift_of_all_cells_V": {"mean": -0.1, "standard_error": 0.065, "cells": 128, "mean_from_the_stack_with_no_layer": 0.164}, "r2SCAN": {"vacuum_step_hafnia_less_silica_eV": -1.323, "slab_gap_eV": 3.131, "highest_filled_state_shares": {"O": 0.95, "Si": 0.0, "Hf": 0.05, "Sc": 0.0, "Nb": 0.0}, "lowest_empty_state_shares": {"O": 0.3, "Si": 0.0, "Hf": 0.06, "Sc": 0.02, "Nb": 0.62}, "threshold_shift_V": -0.091, "largest_force_left_eV_per_angstrom": 0.086, "dopants": {"Nb": {"effective_coordination_number": 4.51, "oxygen_bond_angstrom": 1.913, "share_of_its_oxygens_on_Si": 0.0, "share_of_its_oxygens_on_Hf": 0.62}, "Sc": {"effective_coordination_number": 5.43, "oxygen_bond_angstrom": 2.101, "share_of_its_oxygens_on_Si": 0.0, "share_of_its_oxygens_on_Hf": 0.85}}, "Si_O_Si_bridges": 46, "oxygens_on_one_Si": 4, "O_O_bonds": 0}, "structure_from_the_learned_potentials": {"cell_angstrom": [10.5, 10.5, 29.0], "elements": "O O O O O Si Si O Si Si Si O Si Si O O O Si O Si Si O O Si Si Si O O O O O Si O O O O O O O O Si O O O Si O O O O O O O O Si O O O Si Si O Si Si Si O Si O Si O O O O O Hf O O O Hf O Hf O O O O O O O Hf O O O Hf Hf O O O O Hf O O O O O O Hf Hf O Hf O Hf O O Hf O O Hf Hf O O Hf O Hf O Hf O Hf O Hf O O Hf O Hf O O Hf O O O O O O O Hf Hf O O O O Sc O O O O O O O Sc Nb Nb O O O Nb O Nb Sc O Sc", "tags": "101011000000111100101101001100010011001110100001010111001011010010110110211222221212112212212221212111111112222111222112211211122212121221211211111111111111111111111111", "positions_angstrom": [[9.768, 7.567, 10.296], [6.463, 9.793, 5.153], [8.397, 6.234, 12.063], [7.145, 3.904, 5.534], [6.197, 5.01, 12.449], [9.435, 0.785, 8.968], [5.062, 9.721, 5.991], [4.737, 3.018, 6.077], [2.286, 0.317, 6.07], [1.471, 7.931, 7.339], [6.609, 5.971, 8.426], [3.157, 4.156, 7.807], [1.959, 5.397, 11.7], [9.637, 6.134, 11.045], [1.365, 8.174, 8.93], [2.047, 4.019, 12.506], [5.326, 6.929, 8.051], [5.747, 4.28, 6.268], [2.964, 6.552, 12.168], [3.699, 2.698, 7.266], [0.45, 8.686, 10.154], [4.642, 3.615, 10.843], [3.79, 0.089, 5.434], [5.29, 3.703, 12.339], [8.681, 3.822, 6.102], [6.807, 9.943, 8.42], [10.214, 10.107, 9.794], [3.562, 2.645, 15.901], [4.597, 8.189, 5.881], [6.177, 4.528, 7.819], [0.676, 4.201, 8.446], [4.004, 2.306, 10.045], [8.748, 3.639, 7.721], [8.982, 10.395, 5.214], [0.442, 5.896, 11.929], [6.753, 5.902, 10.01], [1.889, 9.407, 6.782], [8.011, 6.479, 7.705], [9.75, 2.235, 9.65], [7.794, 0.615, 8.998], [2.135, 4.105, 9.064], [4.516, 2.015, 8.485], [4.351, 3.834, 13.713], [9.978, 0.842, 7.43], [9.97, 1.032, 5.814], [5.452, 10.163, 7.53], [8.366, 7.775, 5.391], [2.433, 2.69, 9.829], [2.732, 6.909, 7.087], [1.4, 8.71, 11.484], [0.962, 0.732, 5.206], [6.34, 7.617, 18.015], [4.217, 1.11, 11.114], [2.772, 8.174, 12.234], [9.45, 2.54, 5.454], [2.49, 1.681, 6.944], [6.185, 7.596, 11.93], [7.912, 9.303, 5.732], [5.615, 8.932, 11.232], [6.253, 9.136, 9.741], [9.066, 6.73, 6.445], [6.866, 6.194, 11.59], [4.341, 6.862, 6.742], [4.889, 5.607, 5.837], [5.159, 0.937, 12.473], [9.337, 5.275, 5.764], [9.729, 3.723, 8.996], [3.999, 8.825, 11.365], [0.046, 7.358, 6.776], [2.281, 5.295, 10.114], [9.335, 4.856, 10.078], [7.828, 9.237, 7.365], [9.586, 9.411, 22.307], [1.072, 7.547, 16.672], [4.333, 0.814, 13.86], [0.198, 0.662, 22.028], [6.917, 7.661, 23.398], [5.766, 2.411, 23.837], [4.326, 2.41, 22.318], [2.958, 9.403, 23.78], [6.7, 9.638, 19.575], [0.513, 5.912, 23.843], [4.301, 6.219, 15.65], [5.766, 5.915, 23.837], [8.801, 0.527, 14.995], [9.429, 2.355, 20.183], [6.918, 4.162, 23.403], [2.956, 5.906, 23.791], [1.981, 2.693, 18.683], [0.199, 4.16, 22.031], [9.583, 2.412, 22.31], [2.89, 8.054, 15.801], [2.92, 0.66, 21.832], [5.446, 4.16, 22.022], [2.957, 2.402, 23.796], [4.754, 9.041, 15.99], [9.584, 5.912, 22.306], [9.617, 6.025, 16.199], [0.514, 2.409, 23.847], [2.259, 10.093, 15.894], [6.84, 2.665, 19.931], [3.986, 9.253, 20.048], [6.844, 5.323, 15.655], [2.317, 3.099, 14.212], [3.003, 7.294, 19.644], [7.862, 8.008, 15.457], [4.607, 0.788, 15.886], [5.447, 7.658, 22.012], [4.329, 5.908, 22.317], [2.923, 7.648, 21.832], [8.205, 2.415, 23.775], [7.706, 7.527, 19.622], [8.703, 3.079, 15.64], [4.072, 0.578, 17.912], [1.666, 7.657, 23.417], [1.664, 4.156, 23.423], [8.174, 4.161, 21.818], [9.128, 7.659, 18.184], [5.106, 4.285, 15.613], [8.173, 0.666, 21.818], [6.914, 0.662, 23.401], [9.435, 5.947, 20.11], [8.443, 4.184, 19.719], [8.205, 9.412, 23.768], [2.545, 4.006, 17.387], [0.437, 1.641, 16.539], [7.732, 0.861, 19.835], [2.921, 4.149, 21.839], [0.515, 9.409, 23.844], [4.33, 9.408, 22.309], [4.254, 5.801, 20.186], [1.666, 0.658, 23.419], [2.798, 8.403, 13.832], [0.202, 7.662, 22.023], [5.366, 4.161, 19.555], [5.766, 9.411, 23.831], [8.206, 5.915, 23.77], [4.574, 4.241, 17.658], [8.176, 7.659, 21.816], [3.56, 7.976, 17.879], [2.109, 5.607, 18.465], [5.444, 0.662, 22.016], [0.062, 9.241, 18.774], [5.104, 9.334, 18.266], [6.414, 0.125, 16.825], [7.281, 4.179, 17.988], [1.069, 7.725, 19.482], [9.194, 9.541, 20.15], [6.069, 7.36, 16.042], [6.072, 2.295, 12.546], [6.114, 2.336, 15.67], [1.097, 0.356, 19.161], [10.479, 8.963, 14.521], [9.982, 9.703, 16.899], [9.859, 4.185, 18.112], [6.096, 10.165, 12.177], [0.205, 6.192, 18.241], [7.798, 1.326, 16.212], [8.435, 4.6, 16.548], [4.259, 2.554, 20.181], [1.625, 4.267, 15.618], [8.578, 1.284, 18.001], [9.651, 8.065, 15.895], [6.891, 5.651, 19.944], [0.599, 0.293, 15.302], [3.005, 1.057, 19.594], [1.238, 1.439, 13.965], [0.113, 2.051, 18.461]]}, "structure_after_r2SCAN": {"cell_angstrom": [10.5, 10.5, 29.0], "elements": "O O O O O Si Si O Si Si Si O Si Si O O O Si O Si Si O O Si Si Si O O O O O Si O O O O O O O O Si O O O Si O O O O O O O O Si O O O Si Si O Si Si Si O Si O Si O O O O O Hf O O O Hf O Hf O O O O O O O Hf O O O Hf Hf O O O O Hf O O O O O O Hf Hf O Hf O Hf O O Hf O O Hf Hf O O Hf O Hf O Hf O Hf O Hf O O Hf O Hf O O Hf O O O O O O O Hf Hf O O O O Sc O O O O O O O Sc Nb Nb O O O Nb O Nb Sc O Sc", "tags": "101011000000111100101101001100010011001110100001010111001011010010110110211222221212112212212221212111111112222111222112211211122212121221211211111111111111111111111111", "positions_angstrom": [[9.757, 7.611, 10.227], [6.463, 9.793, 5.153], [8.44, 6.34, 12.037], [7.145, 3.904, 5.534], [6.326, 5.003, 12.397], [9.404, 0.822, 8.955], [5.062, 9.721, 5.991], [4.737, 3.018, 6.077], [2.286, 0.317, 6.07], [1.471, 7.931, 7.339], [6.609, 5.971, 8.426], [3.157, 4.156, 7.807], [1.997, 5.525, 11.606], [9.657, 6.191, 10.993], [1.365, 8.198, 8.915], [2.127, 4.141, 12.372], [5.326, 6.929, 8.051], [5.747, 4.28, 6.268], [2.987, 6.682, 12.078], [3.699, 2.698, 7.266], [0.425, 8.74, 10.101], [4.688, 3.674, 10.74], [3.79, 0.089, 5.434], [5.369, 3.742, 12.212], [8.681, 3.822, 6.102], [6.807, 9.943, 8.42], [10.177, 10.144, 9.765], [3.674, 2.882, 15.741], [4.597, 8.189, 5.881], [6.177, 4.528, 7.819], [0.676, 4.201, 8.446], [4.003, 2.355, 10.01], [8.748, 3.639, 7.721], [8.982, 10.395, 5.214], [0.475, 5.993, 11.866], [6.779, 5.949, 10.004], [1.889, 9.407, 6.782], [8.011, 6.479, 7.705], [9.727, 2.259, 9.654], [7.763, 0.656, 8.966], [2.136, 4.145, 9.052], [4.516, 2.015, 8.485], [4.413, 3.941, 13.544], [9.978, 0.842, 7.43], [9.97, 1.032, 5.814], [5.452, 10.163, 7.53], [8.366, 7.775, 5.391], [2.433, 2.746, 9.839], [2.732, 6.909, 7.087], [1.403, 8.81, 11.398], [0.962, 0.732, 5.206], [6.497, 7.899, 17.684], [4.224, 1.145, 11.043], [2.811, 8.301, 12.066], [9.45, 2.54, 5.454], [2.49, 1.681, 6.944], [6.153, 7.611, 11.943], [7.912, 9.303, 5.732], [5.637, 8.943, 11.182], [6.341, 9.098, 9.729], [9.066, 6.73, 6.445], [6.91, 6.251, 11.574], [4.341, 6.862, 6.742], [4.889, 5.607, 5.837], [5.194, 0.996, 12.358], [9.337, 5.275, 5.764], [9.726, 3.741, 8.996], [4.025, 8.875, 11.137], [0.046, 7.358, 6.776], [2.303, 5.396, 10.021], [9.338, 4.889, 10.068], [7.828, 9.237, 7.365], [9.709, 9.72, 21.958], [1.196, 7.811, 16.378], [4.347, 0.991, 13.722], [0.322, 0.97, 21.679], [7.04, 7.969, 23.049], [5.889, 2.72, 23.488], [4.45, 2.718, 21.969], [3.081, 9.711, 23.431], [6.849, 9.901, 19.289], [0.637, 6.22, 23.494], [4.454, 6.499, 15.35], [5.89, 6.223, 23.488], [8.87, 0.764, 14.646], [9.57, 2.653, 19.826], [7.041, 4.47, 23.054], [3.08, 6.214, 23.442], [2.095, 2.97, 18.409], [0.322, 4.468, 21.682], [9.706, 2.72, 21.961], [3.032, 8.307, 15.575], [3.044, 0.968, 21.484], [5.569, 4.468, 21.673], [3.08, 2.71, 23.447], [4.909, 9.327, 15.744], [9.708, 6.22, 21.957], [9.763, 6.296, 15.774], [0.637, 2.717, 23.498], [2.369, 10.326, 15.651], [6.993, 2.952, 19.58], [4.113, 9.534, 19.744], [6.984, 5.609, 15.345], [2.407, 3.253, 14.077], [3.104, 7.573, 19.338], [7.988, 8.296, 15.095], [4.757, 1.074, 15.695], [5.571, 7.966, 21.663], [4.452, 6.216, 21.968], [3.047, 7.956, 21.483], [8.328, 2.723, 23.426], [7.868, 7.813, 19.275], [8.823, 3.342, 15.255], [4.209, 0.825, 17.664], [1.789, 7.965, 23.068], [1.787, 4.465, 23.074], [8.297, 4.47, 21.47], [9.264, 7.936, 17.798], [5.261, 4.574, 15.363], [8.297, 0.974, 21.469], [7.038, 0.97, 23.052], [9.571, 6.254, 19.752], [8.593, 4.477, 19.359], [8.328, 9.72, 23.419], [2.704, 4.284, 17.146], [0.575, 1.916, 16.16], [7.873, 1.146, 19.488], [3.044, 4.457, 21.49], [0.638, 9.717, 23.496], [4.454, 9.716, 21.96], [4.4, 6.107, 19.852], [1.789, 0.966, 23.07], [2.939, 8.648, 13.621], [0.325, 7.97, 21.674], [5.513, 4.463, 19.26], [5.889, 9.72, 23.482], [8.329, 6.224, 23.421], [4.73, 4.566, 17.374], [8.299, 7.968, 21.467], [3.711, 8.235, 17.596], [2.238, 5.895, 18.207], [5.567, 0.97, 21.667], [0.188, 9.529, 18.401], [5.26, 9.588, 17.994], [6.576, 0.412, 16.588], [7.461, 4.449, 17.624], [1.185, 8.034, 19.145], [9.34, 9.823, 19.794], [6.205, 7.659, 15.708], [6.144, 2.327, 12.379], [6.239, 2.607, 15.411], [1.223, 0.634, 18.797], [10.613, 9.197, 14.167], [10.113, 9.962, 16.518], [10.008, 4.485, 17.743], [6.086, 10.18, 12.133], [0.35, 6.484, 17.907], [7.945, 1.594, 15.89], [8.607, 4.868, 16.17], [4.389, 2.857, 19.841], [1.773, 4.55, 15.408], [8.759, 1.516, 17.669], [9.765, 8.309, 15.537], [7.044, 5.943, 19.594], [0.739, 0.49, 14.976], [3.112, 1.332, 19.296], [1.357, 1.614, 13.631], [0.246, 2.328, 18.092]]}, "run_times": ["melt and quench of 2 cells with the learned potential PET-MAD, 64 runs (168 atoms): 2,104 to 5,550 s each on 4 vCPUs (AMD EPYC, Intel Xeon).", "r²SCAN relaxation, 128 runs (168 atoms): 101 to 1,248 s each on 16 vCPUs (AMD EPYC, Intel Xeon).", "HSE06 single point, 4 runs (168 atoms): 422 to 907 s each on 16 vCPUs (AMD EPYC, Intel Xeon)."]}